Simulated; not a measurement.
{"formula": "Sc2Cu4Ga3", "space_group": "Cmce", "property": "relaxed structure and formation energy", "method": {"name": "r²SCAN", "program": "dft", "known_error": "On alloys and other crystals with few anions or none in our tests, it missed measured formation enthalpies by 0.05 eV per atom and volumes by 1.5% on average. Its competing phases and elements may have used any of our builds. Put on one zero, their energies agreed within 0.13 meV per atom in nine of ten, but about one magnetic run in fifty ended in another state."}, "notes": ["A learned potential took the relaxation's first steps, and DFT finished it. No distortion of lower symmetry was looked for, except any that an order of spins or orbitals brings, so the crystal may be unstable against one.", "The hull is built from a list of measured and predicted phases of these elements, in the same method. Most of those were relaxed by a learned potential and then loosely by DFT, which in a few left the potential's cell as it was.", "In our tests the cohesive energies of 22 transition metals missed by 0.4 eV per atom on average, and a compound carries its elements' errors in proportion.", "The states at the Fermi level are averaged over about 0.1 eV.", "A label such as Cu1 counts that element's sites, in the structure's order.", "The formation energy is relative to hcp Sc (ferromagnetic in r²SCAN, unlike the real metal; the moments lower that metal by about 40 meV per Sc atom), fcc Cu and α-Ga.", "Our list of phases has no other structure of this formula, so none was compared."], "values": {"formation_energy_eV_per_atom": -0.356, "energy_above_hull_meV_per_atom": 67, "cohesive_energy_eV_per_atom": 3.93, "band_gap_eV": 0.0, "states_at_fermi_level_per_eV_per_atom": 0.51, "unenhanced_sommerfeld_coefficient_mJ_per_K2_per_mol_of_atoms": 1.2, "density_g_per_cm3": 6.73, "volume_Å3_per_atom": 15.16, "magnetic_order": "none", "dimensions_of_bonding": 3, "is_polar": false, "nearest_neighbours_Å": {"Cu–Ga": 2.44, "Sc–Cu": 2.84}, "neighbours": {"Sc": "7 Cu (2 at 2.84, 3 at 2.90 and 2 at 3.02 Å), 5 Ga (2 at 2.90, 2 at 3.09 and 1 at 3.14 Å) and 3 Sc (1 at 3.27 and 2 at 3.33 Å)", "Cu1": "3 Ga (2 at 2.44 and 1 at 2.50 Å), 4 Cu (2 at 2.63 and 2 at 2.66 Å) and 4 Sc (2 at 2.84 and 2 at 3.02 Å)", "Cu2": "5 Ga (1 at 2.48, 2 at 2.49 and 2 at 2.53 Å), 2 Cu at 2.66 Å and 3 Sc at 2.90 Å", "Ga1": "6 Cu (4 at 2.44 and 2 at 2.48 Å) and 6 Sc (4 at 3.09 and 2 at 3.14 Å) [icosahedron]", "Ga2": "5 Cu (2 at 2.49, 1 at 2.50 and 2 at 2.53 Å), 2 Ga at 2.63 Å and 2 Sc at 2.90 Å"}, "lowest_mixture_of_other_formulas": [{"formula": "Sc3Cu8Ga4", "space_group": "Fm-3m", "share_of_atoms": 0.556, "formation_energy_eV_per_atom": -0.37, "structure_is_by_analogy": true}, {"formula": "Sc2CuGa3", "space_group": "P3m1", "share_of_atoms": 0.333, "formation_energy_eV_per_atom": -0.629, "structure_is_by_analogy": true}, {"formula": "Cu5Ga", "space_group": "P-62m", "share_of_atoms": 0.111, "formation_energy_eV_per_atom": -0.075, "structure_is_by_analogy": true}], "energy_above_that_mixture_meV_per_atom": 67}, "structure": {"cell": {"a": 5.255, "b": 14.772, "c": 7.031}, "sites": [["Sc", "8f", 0, 0.0988, 0.3956], ["Cu", "8e", 0.25, 0.4281, 0.25], ["Cu", "8f", 0, 0.168, 0.0096], ["Ga", "4a", 0, 0, 0], ["Ga", "8e", 0.25, 0.2592, 0.25]], "relaxed_in": "r²SCAN", "before_relaxation": {"source": "a calculated one from the Alexandria database", "space_group": "Cmce", "cell": {"a": 5.291, "b": 14.872, "c": 7.152}, "sites": [["Sc", "8f", 0, 0.0985, 0.3962], ["Cu", "8e", 0.25, 0.4289, 0.25], ["Cu", "8f", 0, 0.1687, 0.0106], ["Ga", "4a", 0, 0, 0], ["Ga", "8e", 0.25, 0.2589, 0.25]]}}, "notes_on_the_results": {"notes": ["No lower state came from starting with parallel or opposed spins."]}, "run_times": {"relaxation_and_ground_state": ["The learned potential PET-MAD, first guess at the structure, which DFT may not use (18 atoms): 9 s on 4 vCPUs (AMD EPYC).", "r²SCAN single point, 2 runs (18 atoms): 42 s (144 k-points, light settings) and 71 s (48 k-points, spin-polarised) on 4 vCPUs (Intel Xeon).", "r²SCAN single point, 9 runs: from 20 s (18 atoms, 144 k-points, spin-polarised, light settings) to 66 s (36 atoms, 72 k-points, spin-polarised, light settings) on 16 vCPUs, summing to 4.5 min.", "r²SCAN relaxation (18 atoms, 144 k-points, 5 steps): 31 s on 16 vCPUs (Intel Xeon).", "r²SCAN single point with band energies (18 atoms, 160 k-points, bands at 152 k-points): 46 s on 16 vCPUs (Intel Xeon).", "Together these used 1.7 vCPU-hours."]}}